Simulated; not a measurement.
{"formula": "TbAgSe2", "space_group": "I4_1md", "property": "Raman spectrum", "method": {"name": "harmonic modes at Γ, from force constants, Born charges and Raman tensors by perturbation theory in r²SCAN, with Placzek's formula for a powder's areas at 532 nm and 300 K, off resonance", "program": "Our DFT code, with our own scripts for the modes, their symmetries and their areas", "known_error": "In our tests on 40 insulators, half of 110 measured Raman lines were met within 1.4%, and nine in ten within 7%; none of those crystals had an imaginary mode at Γ."}, "notes": ["Strongest means of largest area. Widths aren't calculated, and a narrow line may stand taller.", "A mode whose frequency is imaginary or zero has no Raman strength.", "Only a few kinds of bond are examined in naming a mode's motion, so it may also stretch others.", "A negative frequency is an imaginary one.", "Wavevectors q are in the reciprocal axes of the conventional cell.", "Our tests of these vibrations against measurement had no crystal with a partly filled 4f shell in the core.", "The remaining notes are on the crystal's structure and ground state.", "Tb is calculated as trivalent, with its 4f electrons held in the core, so their moment and levels are left out. Its PAW file is pslibrary's, regenerated with an added f projector that was set by agreement with VASP.", "r²SCAN puts Cu's and Ag's filled d levels too high, so such a compound's gap is typically 0.6 to 1.1 eV too narrow, and can close."], "caution": "Some of these results are doubtful; see the notes after them.", "values": {"lines_allowed_by_symmetry": 14, "strongest_line_cm-1": null, "strongest_line_percent_of_area": null, "strongest_line_efficiency_1e-9_per_cm_per_sr": null, "total_efficiency_1e-9_per_cm_per_sr": null, "lines": [{"frequency_cm-1": -22, "symmetry": "E", "area_percent_of_strongest": null, "kinetic_energy_and_motion": "Ag 79%"}, {"frequency_cm-1": -6, "symmetry": "E", "area_percent_of_strongest": null, "kinetic_energy_and_motion": "Ag 62%, Tb 21%, Se 17%"}, {"frequency_cm-1": 43, "symmetry": "B1", "area_percent_of_strongest": null, "kinetic_energy_and_motion": "Ag 96%"}, {"frequency_cm-1": 48, "symmetry": "A1", "area_percent_of_strongest": null, "kinetic_energy_and_motion": "Ag 74%"}, {"frequency_cm-1": 54, "symmetry": "E", "area_percent_of_strongest": null, "kinetic_energy_and_motion": "Tb 84%, Se 15%"}, {"frequency_cm-1": 86, "symmetry": "E", "area_percent_of_strongest": null, "kinetic_energy_and_motion": "Se 80%; stretches Ag–Se"}, {"frequency_cm-1": 91, "symmetry": "B1", "area_percent_of_strongest": null, "kinetic_energy_and_motion": "Tb 73%, Se 24%"}, {"frequency_cm-1": 104, "symmetry": "E", "area_percent_of_strongest": null, "kinetic_energy_and_motion": "Se 74%, Ag 21%; stretches Ag–Se"}, {"frequency_cm-1": 130, "symmetry": "A1", "area_percent_of_strongest": null, "kinetic_energy_and_motion": "Se 54%, Tb 46%; stretches Tb–Se"}, {"frequency_cm-1": 140, "symmetry": "A1", "area_percent_of_strongest": null, "kinetic_energy_and_motion": "Se 97%; stretches Tb–Se"}, {"frequency_cm-1": 145, "symmetry": "B1", "area_percent_of_strongest": null, "kinetic_energy_and_motion": "Se 92%; stretches Tb–Se"}, {"frequency_cm-1": 161, "symmetry": "B1", "area_percent_of_strongest": null, "kinetic_energy_and_motion": "Se 81%, Tb 18%; stretches Tb–Se"}, {"frequency_cm-1": 173, "symmetry": "E", "area_percent_of_strongest": null, "kinetic_energy_and_motion": "Se 80%, Tb 19%; stretches Tb–Se"}, {"frequency_cm-1": 186, "symmetry": "E", "area_percent_of_strongest": null, "kinetic_energy_and_motion": "Se 85%; stretches Tb–Se"}], "optical_modes_by_where_symmetry_allows_them": {"Raman": "4B1", "Raman and infrared": "3A1 + 7E"}, "mean_electronic_permittivity": 7.99}, "structure": {"cell": {"a": 5.677, "c": 12.34}, "sites": [["Ag", "4a", 0, 0, 0], ["Tb", "4a", 0, 0, 0.4642], ["Se", "4a", 0, 0, 0.2293], ["Se", "4a", 0, 0, 0.6956]], "relaxed_in": "r²SCAN", "starting_structure": "a calculated one from the Materials Project"}, "ground_state": {"method": "r²SCAN", "program": "our DFT code", "energy_above_hull_meV_per_atom": 39, "magnetic_order_without_4f_moments": "none"}, "notes_on_the_results": {"notes": ["Its lines under 50 cm⁻¹ aren't counted among the strongest, in the shares or in the efficiencies. They lie close to the laser's own line, and their areas go nearly as the inverse square of an unsure frequency. As calculated, and in percent of the strongest line above 50 cm⁻¹, those areas are 17 at 43 and 159 at 48 cm⁻¹.", "By the unsettled areas, the line of largest area above 50 cm⁻¹, at 86 cm⁻¹ and of symmetry E, has an efficiency of 584 × 10⁻⁹ per cm and steradian, and 28% of the area of all the transverse lines above 50 cm⁻¹. Together, they have 2060 × 10⁻⁹ per cm and steradian.", "The line at 54 cm⁻¹ is 95% as strong as the strongest, so a small error could make them change places.", "No strongest line or area counts as a value, since the structure is unstable as calculated.", "For the three strongest lines above 50 cm⁻¹ by the unsettled areas, the sites with at least 15% of the kinetic energy are: Se2 (79%) in the E line at 86 cm⁻¹; Tb (84%) in the E line at 54 cm⁻¹; Se2 (56%) and Se1 (41%) in the A1 line at 140 cm⁻¹. An element's sites are numbered in the structure's order.", "With a least direct gap of only 2.06 eV in r²SCAN, the Raman strengths are rough, and in our test a gap of 1.2 eV gave ZnO the wrong strongest line. They grow fast as a gap narrows, so any error in the gap shows in them, and a laser of 2.33 eV that is near the real gap, or above it, gives other strengths, by resonance.", "An imaginary frequency means that in r²SCAN the crystal would distort along that vibration. Moving the atoms along the vibration at 22i cm⁻¹ would lower the space group to Cc or Cm, or further, depending on how its components are combined.", "Polar modes are given at their transverse frequencies, with only the Raman area that is scattered within about 15 cm⁻¹ of those. Their longitudinal and oblique waves scatter at other frequencies, up to 219 cm⁻¹, and are left out of the lines, the total and the shares.", "Its harmonic spectrum, by frozen waves, has a mode of 53i cm⁻¹ at q = (1/2, 1/2, 0), so the crystal may distort at 0 K, and all of this is for the undistorted structure.", "The remaining notes are on the crystal's structure and ground state.", "The crystal's relaxation moved far from the starting structure.", "The crystal lies 39 meV per atom above another structure of this formula, one built by analogy with a form of TbAgTe₂, in space group P-42_1m."]}, "run_times": {"this_property": ["Our DFT code, r²SCAN DFPT Γ-point phonons, permittivity and Born charges with their ground state (8 atoms, 75 k-points, 144-point k-mesh for the field's response in a reduced basis): 4.2 min on 16 vCPUs (AMD EPYC).", "Our DFT code, r²SCAN DFPT permittivity and Born charges with their ground state (8 atoms, 288 k-points, 1,152-point k-mesh for the field's response in a reduced basis): 3.7 min on 16 vCPUs (AMD EPYC).", "Our DFT code, r²SCAN DFPT Γ-point phonons with their ground state (8 atoms, 288 k-points): 6.2 min on 16 vCPUs (AMD EPYC).", "Our DFT code, r²SCAN DFPT Raman tensors and χ⁽²⁾ with their ground state (8 atoms, 4×4×4 k-mesh, 8×8×8 k-mesh for the field's response in a reduced basis): 22 min on 16 vCPUs (AMD EPYC).", "Together these used 9.5 vCPU-hours."]}}